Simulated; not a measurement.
{"step": "AlH2Br* → AlHBr* + H*", "face": "Al₃Sc(111)", "about": "Part of a network of reactions for the thermal atomic layer deposition of Al3Sc on itself. The slab was cut from the crystal at rev-vdW-DF2's lattice (a = 4.094 Å), and is 7.3 Å thick, with its lowest 50% of atoms held and Al and Sc outermost. In rev-vdW-DF2 it had the lowest surface energy of 9 endings of 5 low-index faces that aren't polar, each in its smallest cell, at chemical potentials midway between those of the film's equilibria with its two neighbouring solids. In rev-vdW-DF2's tests of this slab with Cl, CO and an adatom, a finer k-mesh than the energies' moved an energy of adsorption by up to 0.03 eV (2.3%), a wider cell (where the site was the same) by 0.04 eV (2.8%), and more held layers by 0.11 eV (7.6%), where the percentages are of those energies' mean size.", "method": "Plane-wave PAW DFT in our DFT code. rev-vdW-DF2 made the structures and vibrations, from starts that learned potentials proposed, and r²SCAN+rVV10, optB88-vdW and RPBE are single points on those structures. optB88-vdW is close kin to rev-vdW-DF2, so their agreement shows little, and RPBE has no dispersion, so it binds large fragments too weakly. A star marks what is adsorbed. Each fragment is alone in its cell on a clean face, where a film that grows is crowded and rough. Energies are electronic, with no zero-point energy unless they say so. The slab is Al48Sc16, with its lowest 32 atoms held, in a cell of 1.16 nm² by 25 Å, with a dipole correction. Its k-mesh is 2×2 shifted for structures and 3×3 shifted for energies, which are extrapolated from a Gaussian smearing of 0.2 eV. Each energy had a search for lower electronic states. rev-vdW-DF2's also tested for a magnet, and the other methods have spin only where it found one. Wavenumbers are with the slab held still, so by the reduced mass the stretch of a bond to one of its atoms is too low, by up to about half where that atom is much the lighter. Reactants and products are each at their lowest found, and apart, from runs that aren't among those timed here. Free molecules and solids were relaxed in rev-vdW-DF2 too, in cells and meshes of their own, and each method has one cutoff for them and the slab. Atoms count as bonded within 1.22 times the sum of their covalent radii plus 0.1 Å, and hollows of different stacking aren't told apart.", "search": "The learned potential PET-MAD began 18 scans and 40 guesses with the bonds half made, and refined the lowest, which it also tried at 24 other places. Another learned potential climbed from 32 copies of the lowest tops. DFT tried 3 of the lowest paths, and a lower one may exist. Moves between sites and conformers are taken to be faster than the step. One calculator jumped between all these structures, which is the likely cause of any warning on its trajectory's energy.", "known_errors": ["Against 15 barriers of small molecules on Ru, Rh, Ir and NiAl, derived from measurements (three are those of functionals that match molecular beams, one of them RPBE), the mean absolute error was 0.41 eV (46% of the mean size) in rev-vdW-DF2, 0.50 (55%) in r²SCAN+rVV10, 0.35 (39%) in optB88-vdW and 0.16 (18%) in RPBE. On average rev-vdW-DF2 put the 7 from the gas 0.56 eV (77%) too low, the 5 splittings on the surface 0.29 eV (31%) too low and the 3 recombinations 0.28 eV (22%) too high. In rev-vdW-DF2, 29 differences between them of over 0.2 eV (0.87 on average) were 58% off, and 86% had the right sign. So rev-vdW-DF2 missed our pass mark (0.2 eV and 25%, with differences under 50% off and 85% right in sign). RPBE met it. Trends between faces are barely tested. No measured case had a halogen, a precursor or a large ligand, or was on Mo or a silicide.", "In all 26 whole reactions that were checked against tabulated enthalpies (of metal halides, carbonyls and RuO₄), all four methods put the way from the gaseous precursor to the film too far uphill, by a mean 1.6 to 1.9 eV a molecule (47% to 57% of the mean size). Their spread doesn't show this error, and how it's shared among the steps is unknown.", "A random 162 steps were searched again on PET-MAD alone, about three times as hard and from another seed. In rev-vdW-DF2 its top was over 0.1 eV lower (about 14% of a typical barrier) in 24, and that much higher in 11. Only 10 of the lower ones were converged saddles that lead to the products, and those were at most 0.5 eV lower.", "As a test of the program alone, VASP made r²SCAN+rVV10 single points on the same structures for 1099 steps of smaller fragments without spin. Its barriers differed from our DFT code's by a mean 0.004 eV (0.6% of their mean size), and by at most 0.03."], "outcome": "The top is a saddle that was converged on DFT's forces, with a negative curvature along its mode. DFT relaxations from its two sides gave the structures before and after it. Those could stop at 0.05 eV/Å, so either may be a shelf and no true minimum.", "top_above_the_reactants_eV": {"rev-vdW-DF2": 0.02, "r²SCAN+rVV10": 0.0, "optB88-vdW": 0.04, "RPBE": 0.01, "range": "0.04 eV, of values near zero (0.04 eV without RPBE)"}, "top_above_the_free_molecule_eV": {"rev-vdW-DF2": -1.73, "r²SCAN+rVV10": -1.92, "optB88-vdW": -1.71, "RPBE": -1.11, "range": "0.81 eV, 50% of their mean size (0.21 eV without RPBE)", "signs": "agree"}, "reaction_energy_eV": {"rev-vdW-DF2": -0.48, "r²SCAN+rVV10": -0.52, "optB88-vdW": -0.45, "RPBE": -0.55, "range": "0.10 eV, 20% of their mean size (0.07 eV without RPBE)", "signs": "agree"}, "rates": {"about": "By transition-state theory, at kT/h over the highest in free energy of the top and the two sides, with no tunnelling, diffusion or count of equivalent paths. Where two fragments meet, a constant is per site, and is to be multiplied by both coverages. The adsorbate's atoms vibrate harmonically on a rigid slab, with imaginary modes and those under 50 cm⁻¹ raised to that, which understates the entropy of what is loosely bound.", "°C": [200, 300, 400], "forward": {"rev-vdW-DF2_zero_point_change_to_the_top_eV": -0.05, "rev-vdW-DF2_prefactor_over_the_top_at_300_°C_per_s": "6.8e+12", "log10_rate_constant_per_s": {"rev-vdW-DF2": [13.0, 13.1, 13.1], "r²SCAN+rVV10": [13.0, 13.1, 13.1], "optB88-vdW": [12.9, 12.9, 12.9], "RPBE": [13.0, 13.1, 13.1], "range": [0.1, 0.2, 0.2], "range_without_RPBE": [0.1, 0.2, 0.2]}}, "backward": {"rev-vdW-DF2_zero_point_change_to_the_top_eV": -0.05, "rev-vdW-DF2_prefactor_over_the_top_at_300_°C_per_s": "1.0e+13", "log10_rate_constant_per_s": {"rev-vdW-DF2": [8.1, 9.1, 9.8], "r²SCAN+rVV10": [7.7, 8.8, 9.5], "optB88-vdW": [8.3, 9.2, 9.8], "RPBE": [7.3, 8.4, 9.3], "range": [1.0, 0.8, 0.5], "range_without_RPBE": [0.6, 0.4, 0.3]}}, "from_the_gas": {"about": "Of an ideal gas that is trapped at every collision, and then either leaves or takes this step, on 15 sites a nm².", "collisions_per_site_and_s_at_10_Pa": [7700.0, 7000.0, 6500.0], "log10_chance_per_collision": {"rev-vdW-DF2": [0.0, 0.0, 0.0], "r²SCAN+rVV10": [0.0, 0.0, 0.0], "optB88-vdW": [0.0, 0.0, 0.0], "RPBE": [0.0, 0.0, 0.0], "range": [0.0, 0.0, 0.0], "range_without_RPBE": [0.0, 0.0, 0.0]}}}, "in_rev-vdW-DF2": {"apart": {"AlH2Br*": "Al to 2 Al and 1 Sc; Br to 1 Sc; H to 1 Al", "AlHBr*": "Al to 2 Al and 1 Sc; H to 1 Sc", "H*": "H to 2 Al and 1 Sc"}, "along_the_path": {"before": {"eV_against_the_top_on_the_structures_mesh": -0.03, "parting_Al1–H4_Å": 1.74, "bonded": "Al to 2 Al and 1 Sc; Br to 1 Sc; H to 1 Al"}, "top": {"eV_against_the_top_on_the_structures_mesh": 0.0, "parting_Al1–H4_Å": 1.89, "bonded": "Al to 2 Al and 1 Sc; Br to 1 Sc; H to 1 Al"}, "after": {"eV_against_the_top_on_the_structures_mesh": -0.21, "parting_Al1–H4_Å": 2.78, "bonded": "Al to 2 Al and 1 Sc; Br to 1 Sc; H to 2 Al and 1 Sc"}}, "at_the_top": {"bonds_to_the_slab_Å": {"Al1–Al(s)": [2.65, 2.72], "Al1–Sc(s)": [3.1], "Br2–Sc(s)": [2.78], "H4–Al(s)": [1.77]}, "own_bonds_Å": {"Al1–Br2": 2.45, "Al1–H3": 1.59, "Al1–H4": 1.89}, "bader_charge_e": -0.99, "bader_charges_e": {"Al1": 1.32, "Br2": -0.77, "H3": -0.67, "H4": -0.86}, "work_function_eV": {"clean": 4.43, "with_it": 4.65}, "d_band_centre_of_the_bonded_atoms_when_clean_eV": 1.95, "largest_move_of_a_slab_atom_Å": 0.2, "wavenumbers_cm-1": "55i 47 55 102 194 225 282 418 509 747 1224 1861", "structure_Å": "Al1 0.00 0.00 2.06; Br2 1.82 -1.48 2.75; H3 -0.58 0.65 3.38; H4 -1.57 -0.81 1.36; Sc(s) 2.01 -1.15 0.00; Al(s) -0.85 -1.27 -0.19; Al(s) 0.61 1.41 -0.10"}}, "notes": ["No barrier was sought between the gas and its adsorbed state."], "run_times": ["a search for a fragment's poses with the learned potential PET-MAD (68 atoms): 231 s on 16 vCPUs (AMD EPYC).", "a search for a step's saddles with the learned potential PET-MAD (68 atoms): 530 s on 16 vCPUs (AMD EPYC).", "rev-vdW-DF2 search for a saddle and its ends in our DFT code, with the learned potential PET-MAD choosing the steps, 2 runs (68 atoms): 105 to 304 s each on 16 vCPUs (AMD EPYC).", "rev-vdW-DF2 relaxation of a slab in our DFT code (64 atoms): 17 s on 16 vCPUs (AMD EPYC).", "rev-vdW-DF2 single point on a slab in our DFT code, with a search for lower electronic states, 3 runs (64 to 68 atoms): 14 to 118 s each on 16 vCPUs (AMD EPYC).", "r²SCAN+rVV10 single point on a slab in our DFT code, with a search for lower electronic states, 2 runs (64 to 68 atoms): 59 to 63 s each on 16 vCPUs (AMD EPYC).", "optB88-vdW single point on a slab in our DFT code, with a search for lower electronic states, 2 runs (64 to 68 atoms): 23 to 27 s each on 16 vCPUs (AMD EPYC).", "RPBE single point on a slab in our DFT code, with a search for lower electronic states, 2 runs (64 to 68 atoms): 12 to 33 s each on 16 vCPUs (AMD EPYC, Intel Xeon).", "searches for saddles and their ends with a learned potential, and not DFT (68 atoms): 25 s on one shared H100.", "rev-vdW-DF2 force constants of an adsorbate by finite differences in our DFT code (68 atoms): 273 s on 16 vCPUs (AMD EPYC)."]}